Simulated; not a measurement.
{"formula": "YCo2Zn3", "space_group": "Imma", "property": "magnetic moments under pressure", "method": {"name": "r²SCAN, from cells of slightly less and more volume with the shape and atoms relaxed, at 0 K", "program": "dft", "known_error": "In our tests of r²SCAN on three strongly magnetic metals, the net moment's fall with pressure was within 12% of the measured one in two of them, but three times too small in YFe₂, and in 29 crystals whose d ln m/d ln V was 1 or more, another meta-GGA found no magnetic order in half, and typically differed by a factor of two in the rest."}, "notes": ["The remaining notes are on the crystal's structure and ground state.", "r²SCAN puts the magnetic metals Cr, Fe and Co too low in energy beside many of their compounds, so one that has been made can seem unstable, most of all where that element is among its competing phases.", "r²SCAN can give a metal moments that are too large, or that the real one lacks, and can choose the wrong order."], "caution": "The crystal's structure or ground state is in some doubt; see the notes after the results.", "values": {"log_moment_slope_with_log_volume": 1.21, "hydrostatic_bulk_modulus_GPa": 108}, "structure": {"cell": {"a": 8.181, "b": 8.873, "c": 5.086}, "sites": [["Y", "4e", 0, 0.25, 0.7294], ["Co", "8h", 0, 0.0748, 0.2029], ["Zn", "4c", 0.25, 0.25, 0.25], ["Zn", "8f", 0.2651, 0, 0]], "relaxed_in": "r²SCAN", "starting_structure": "a calculated one from the Alexandria database"}, "ground_state": {"method": "r²SCAN", "program": "dft", "energy_above_hull_meV_per_atom": 83, "magnetic_order": "ferromagnetic", "kind_of_order_is_decided_in_this_method": false}, "notes_on_the_results": {"notes": ["With 2% less and more volume (steps of 0.02 in ln V), and the shape and atoms relaxed, in the same magnetic order, the pressure changes by +2.25 and −2.05 GPa, which is a bulk modulus of 108 GPa. Each 1% of volume changes a by 0.30%, b by 0.35% and c by 0.35%.", "The integral of the spin density's size, which is 0.65 μB per atom, changes by −2.42% when squeezed and by +2.41% when stretched, so d ln m/d ln V is 1.21. The net moment changes by −0.023 and +0.023 μB per formula unit.", "The remaining notes are on the crystal's structure and ground state.", "The crystal's relaxation began in space group P6/mmm with 6 atoms in the primitive cell, and didn't keep that symmetry.", "The magnetic order is undecided, since an order that lay near or below parallel spins in rougher runs has no final run on this structure."]}, "run_times": {"this_property": ["r²SCAN relaxation in a fixed cell, 7 runs (24 atoms, 240 k-points, spin-polarised): from 70 s (2 steps) to 2.4 min (4 steps) on 16 vCPUs, summing to 14 min."]}}